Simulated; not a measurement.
{"formula": "RaCN2", "space_group": "R-3m", "property": "relaxed structure and formation energy", "method": {"name": "r²SCAN", "program": "dft", "known_error": "On compounds other than oxides and halides in our tests, it missed measured formation enthalpies by 0.06 eV per atom and volumes by 1.6% on average."}, "notes": ["The values with spin–orbit coupling rest on a further run, with no atom moved. All the others leave it out.", "The hull is built from a list of measured and predicted phases of these elements, in the same method. Most of those were relaxed by a learned potential and then loosely by DFT, which in a few left the potential's cell as it was.", "The formation energy is relative to bcc Ra, graphite and N₂ molecules.", "Nearly all the compounds of Ra from which the hull is built are copies of like elements' compounds, so a missing competing phase is likelier than usual.", "Radium has no stable isotope, so this crystal is radioactive.", "The gap in r²SCAN is typically 20 to 30% too narrow, by our tests.", "With spin–orbit coupling a gap in r²SCAN is usually too narrow, so it needn't be nearer the real one than the gap without."], "structure": {"cell": {"a": 4.453, "c": 15.469}, "sites": [["Ra", "3a", 0, 0, 0], ["C", "3b", 0, 0, 0.5], ["N", "6c", 0, 0, 0.4203]], "relaxed_in": "r²SCAN", "before_relaxation": {"source": "a guess, made by putting other elements into another crystal's structure, with its cell estimated from like compounds, by learned potentials and a fit to DFT's volumes", "space_group": "R-3m", "cell": {"a": 4.417, "c": 15.722}, "sites": [["Ra", "3a", 0, 0, 0], ["C", "3b", 0, 0, 0.5], ["N", "6c", 0, 0, 0.4198]]}}, "values": {"formation_energy_eV_per_atom": -0.845, "energy_above_hull_meV_per_atom": 13, "cohesive_energy_eV_per_atom": 5.51, "band_gap_eV": 2.78, "gap_is_direct": false, "least_direct_gap_eV": 3.77, "density_g_per_cm3": 4.99, "volume_Å3_per_atom": 22.14, "magnetic_order": "none", "formation_energy_with_spin_orbit_eV_per_atom": -0.844, "band_gap_with_spin_orbit_eV": 2.66, "least_direct_gap_with_spin_orbit_eV": 3.77, "dimensions_of_bonding": 3, "is_polar": false, "nearest_neighbours_Å": {"C–N": 1.23, "Ra–N": 2.9}, "neighbours": {"Ra": "6 N at 2.90 Å [RaN₆ octahedron, angles 80 to 100°]", "C": "2 N at 1.23 Å (180° apart)", "N": "1 C at 1.23 Å and 3 Ra at 2.90 Å"}, "lowest_mixture_of_other_formulas": [{"formula": "RaN2", "space_group": "C2/c", "share_of_atoms": 0.75, "formation_energy_eV_per_atom": -0.538, "structure_is_by_analogy": true}, {"formula": "C", "share_of_atoms": 0.25}], "energy_above_that_mixture_meV_per_atom": -441}, "notes_on_the_results": {"notes": ["DFT reaches this structure both by itself and after a learned potential has taken the relaxation's first steps. No distortion of lower symmetry was looked for, except any that an order of spins or orbitals brings, so the crystal may be unstable against one.", "Through its 6 N, Ra shares edges with 6 Ra. That count leaves out C.", "The crystal lies 13 meV per atom above another structure of this formula, one built by analogy with a form of SrCN₂, in space group Pnma. That structure has a formation energy of −0.858 eV per atom and 21.2 Å³ per atom, and is listed with 16 atoms in its primitive cell. On its own mesh of k-points, that structure's gap is 3.2 eV in r²SCAN.", "The relaxed crystal is itself among the listed phases, one built by analogy with a form of BaCN₂.", "No moments survive from a start with parallel spins.", "The band gap is indirect, from the zone-boundary point k = (0.5, 0, 0.5) to Γ. The least direct gap lies at Γ. Here k is in the reciprocal axes of the conventional cell."]}, "run_times": {"relaxation_and_ground_state": ["The learned potential PET-MAD, first guess at the structure, which DFT may not use (4 atoms): 13 s on 4 vCPUs (AMD EPYC).", "r²SCAN single point, 4 runs (4 atoms): from 5 s (108 k-points) to 15 s (100 k-points, spin-polarised) on 4 vCPUs (Intel Xeon), summing to 41 s.", "r²SCAN relaxation, 3 runs (4 atoms): from 7 s (100 k-points, 2 steps) to 26 s (100 k-points, 8 steps) on 4 vCPUs (Intel Xeon), summing to 48 s.", "r²SCAN single point with band energies, 4 runs (4 atoms, 100 k-points): from 5 s (bands at 6 k-points) to 8 s (bands at 91 k-points) on 4 vCPUs (Intel Xeon), summing to 24 s.", "r²SCAN+SOC single point with band energies (4 atoms, 108 k-points, bands at 9 k-points): 17 s on 4 vCPUs (Intel Xeon).", "r²SCAN+SOC single point with band energies (4 atoms, 108 k-points, with a search for the band edges over many further k-points): 19 s on 16 vCPUs (Intel Xeon).", "Together these used 15 vCPU-minutes."]}}